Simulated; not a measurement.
{"material": "amorphous SiO₂/largely crystalline HfO₂ with an oxide layer of 75% In and 25% Sr", "family": "dipole layers between amorphous silica and largely crystalline hafnia", "design": {"dopant": "In", "codopant": "Sr", "share": 25}, "added_cations_1e14_per_cm2": {"In": 5.44, "Sr": 1.81}, "method": "Learned potentials made this structure. NEP89 quenched the two films, and PET-MAD relaxed them, and then, with every mass set to 25 u, melted the middle of the stack at 5000 K, held it at 3200 K for 4.5 ps, cooled it to 1400 K in 9 ps and then to 100 K, and relaxed it. r²SCAN at 500 eV (PAW, Γ point, dipole correction) then relaxed it for up to 12 steps, towards 0.12 eV/Å. Atoms tagged 0 stayed where the potentials put them, and those tagged 2 moved as one body. The undoped stacks' and crystalline oxides' values were calculated beforehand in the DFT code, with the same PAW files. A threshold shift is the vacuum step of a blank, which is the same stack with a layer of HfO₂, less this stack's.", "check_against_measurements": "This method missed its check: for six elements, differences between mean shifts were 0.32 V off, where 0.25 was allowed and predicting no change gives 0.44. That supports a large change's direction, and not its size. The other quantities are unchecked. No measured shift was compared for In. Measured with Sr alone, in other stacks: the most negative of five caps of unknown dose (Kirsch et al., Applied Physics Letters, 2008), whose shifts were 0.25 to 0.6 V in size (Sivasubramani et al., VLSI Symposium 2007).", "limits": "There is no silicon channel, gate metal or fixed charge, and the layer was put at the interface by hand. The potentials have no explicit long-range electrostatics. PET-MAD's energies favour large dipoles more than r²SCAN's do, so it probably exaggerates differences between layers. The slab's free faces can set its gap. The melt's height is fixed by an assumed volume for each oxide, which the added thickness mostly repeats.", "note": "This is one small glass. Its step scatters from glass to glass by 0.6 to 1.2 V, depending on the layer, so only the mean of many is a prediction. A state's shares are as the DFT code divides it among the atoms, and another division would give other shares.", "zero_of_the_shifts": "The blank only adds HfO₂ to HfO₂, which should shift nothing, yet its vacuum step lies 0.26 ± 0.05 V from that of the stack with no layer, for an unknown cause. So the zero of these shifts is unsure by about that much, and those from the blank were mostly more negative than the measured ones.", "threshold_shift_of_all_cells_V": {"mean": -0.549, "standard_error": 0.076, "cells": 127, "mean_from_the_stack_with_no_layer": -0.278}, "r2SCAN": {"vacuum_step_hafnia_less_silica_eV": -1.047, "slab_gap_eV": 3.324, "highest_filled_state_shares": {"Si": 0.0, "O": 0.94, "Hf": 0.05, "Sr": 0.0, "In": 0.01}, "lowest_empty_state_shares": {"Si": 0.03, "O": 0.57, "Hf": 0.05, "Sr": 0.01, "In": 0.34}, "threshold_shift_V": -0.493, "largest_force_left_eV_per_angstrom": 0.085, "dopants": {"In": {"effective_coordination_number": 4.48, "oxygen_bond_angstrom": 2.105, "share_of_its_oxygens_on_Si": 0.64, "share_of_its_oxygens_on_Hf": 0.45}, "Sr": {"effective_coordination_number": 5.5, "oxygen_bond_angstrom": 2.522, "share_of_its_oxygens_on_Si": 0.5, "share_of_its_oxygens_on_Hf": 0.6}}, "Si_O_Si_bridges": 40, "oxygens_on_one_Si": 16, "O_O_bonds": 0}, "structure_from_the_learned_potentials": {"cell_angstrom": [10.5, 10.5, 30.0], "elements": "Si O Si O O O O Si Si Si O Si Si O O O O O Si O O O Si Si O O Si O O Si Si O Si O O O O O Si O O Si O O O O O Si Si O O O O Si Si O O O O O O Si Si O O O O Si O Si O O O Hf Hf O Hf Hf O Hf Hf O O O O O O O O O Hf Hf Hf O O O O O O O Hf Hf Hf Hf O O O O Hf O O O Hf O O Hf O O O O O Hf O O O O O Hf O O O O Hf O Hf Hf Hf Hf O O O O O Hf Sr In O O O O O In Sr O O O In In O In O In O", "tags": "1111100100001101100111010101011000010011100001010010110000011100101110112221112112112111112221111212111212121111121222121121221211121111121112211111111111111111111", "positions_angstrom": [[6.558, 6.688, 10.152], [0.669, 0.893, 17.513], [1.74, 4.323, 10.916], [3.508, 1.161, 12.567], [7.249, 0.202, 10.282], [4.228, 0.771, 6.38], [3.615, 0.023, 8.735], [0.569, 6.855, 10.419], [8.544, 1.323, 6.496], [1.654, 8.799, 7.0], [7.317, 7.693, 6.477], [6.32, 3.353, 6.532], [9.017, 2.919, 13.792], [6.746, 3.011, 10.663], [10.498, 6.438, 8.921], [10.038, 7.92, 11.037], [0.589, 5.396, 11.29], [3.289, 8.769, 6.831], [4.272, 9.977, 7.35], [7.051, 8.106, 10.699], [0.117, 2.575, 13.532], [4.14, 5.636, 16.137], [1.027, 1.058, 6.211], [5.609, 3.018, 9.516], [3.034, 5.487, 8.397], [4.314, 2.261, 10.171], [7.544, 6.204, 7.12], [2.063, 7.415, 10.695], [8.376, 9.32, 8.36], [3.12, 9.408, 14.937], [6.878, 4.076, 11.921], [3.107, 3.1, 7.506], [0.102, 6.146, 7.341], [7.594, 2.522, 5.947], [7.888, 10.376, 6.08], [7.036, 8.602, 15.507], [9.104, 5.886, 6.813], [1.35, 9.315, 8.542], [3.122, 1.816, 11.164], [9.852, 10.487, 10.203], [8.965, 0.781, 19.091], [2.081, 4.222, 8.041], [1.308, 1.248, 7.817], [0.946, 4.78, 7.034], [2.177, 1.953, 5.433], [2.108, 3.012, 11.767], [8.712, 1.345, 8.14], [7.166, 9.531, 11.444], [7.343, 9.203, 7.08], [6.665, 4.953, 6.54], [5.682, 3.824, 12.991], [1.139, 9.95, 5.953], [6.007, 9.705, 12.537], [4.04, 5.607, 9.636], [8.544, 0.18, 9.264], [5.803, 9.532, 7.472], [6.145, 2.661, 8.01], [0.892, 7.412, 6.692], [7.179, 6.339, 8.699], [6.92, 5.575, 11.273], [1.431, 3.748, 9.436], [8.241, 7.858, 16.396], [2.012, 0.276, 8.928], [4.918, 3.121, 5.695], [3.215, 5.105, 10.965], [10.025, 1.533, 5.851], [1.997, 0.918, 10.391], [10.0, 9.484, 11.521], [5.188, 4.548, 9.315], [3.613, 2.255, 6.206], [4.91, 6.912, 10.011], [0.686, 9.894, 12.468], [2.014, 9.679, 22.718], [9.02, 8.007, 23.848], [0.281, 5.571, 22.24], [4.711, 9.8, 15.297], [9.027, 2.711, 21.755], [5.666, 2.566, 17.462], [9.029, 4.581, 22.745], [4.022, 5.664, 18.113], [5.451, 7.895, 20.13], [7.271, 6.762, 23.976], [8.048, 6.306, 16.061], [7.406, 1.154, 21.432], [5.518, 1.615, 23.422], [2.132, 9.709, 19.031], [7.313, 8.947, 20.366], [5.14, 7.389, 18.165], [7.59, 3.191, 17.2], [2.456, 5.233, 13.708], [3.761, 0.28, 23.255], [7.262, 0.279, 23.267], [5.517, 8.016, 23.842], [3.743, 8.901, 20.682], [3.773, 3.654, 21.221], [7.923, 8.282, 17.956], [1.958, 1.773, 19.689], [3.772, 9.202, 24.558], [10.467, 3.538, 17.681], [9.021, 1.611, 23.438], [0.388, 0.296, 19.424], [1.977, 2.402, 17.44], [3.692, 0.397, 19.558], [3.781, 5.574, 22.238], [3.772, 6.321, 20.233], [2.019, 1.615, 23.42], [7.149, 6.347, 20.345], [2.009, 7.108, 22.041], [8.809, 4.664, 16.889], [3.758, 1.152, 21.448], [6.68, 0.636, 17.418], [8.138, 1.712, 14.318], [2.032, 2.683, 21.612], [5.531, 4.588, 22.735], [2.462, 4.228, 18.374], [0.26, 0.277, 23.265], [5.511, 7.108, 22.036], [3.77, 6.76, 23.979], [3.356, 8.708, 13.468], [0.266, 9.197, 24.567], [5.609, 1.784, 19.689], [7.105, 0.31, 19.53], [7.26, 9.2, 24.567], [1.956, 6.923, 18.302], [2.03, 4.585, 22.737], [0.271, 6.756, 23.985], [7.321, 3.648, 21.206], [7.286, 5.572, 22.238], [0.252, 3.651, 21.113], [9.671, 8.579, 16.064], [5.289, 4.254, 18.398], [5.519, 9.68, 22.706], [4.308, 4.611, 14.53], [10.48, 8.776, 19.888], [0.718, 5.224, 18.554], [8.749, 7.498, 19.814], [5.541, 2.706, 21.6], [2.017, 8.011, 23.847], [2.124, 0.146, 15.026], [9.231, 5.909, 18.505], [0.141, 1.1, 21.4], [9.023, 7.104, 22.04], [9.014, 9.675, 22.721], [2.02, 7.91, 20.105], [5.724, 1.366, 13.838], [0.926, 4.371, 14.808], [5.32, 9.76, 19.036], [5.12, 3.025, 15.587], [2.309, 3.11, 15.6], [9.337, 4.051, 14.977], [0.479, 6.213, 20.336], [5.71, 9.189, 17.071], [8.94, 1.033, 16.555], [0.467, 5.726, 16.43], [2.761, 8.28, 16.016], [4.875, 6.4, 13.457], [0.95, 7.753, 16.553], [5.584, 8.241, 13.944], [8.557, 9.587, 12.271], [1.483, 1.035, 13.339], [3.776, 1.46, 17.746], [2.989, 6.915, 12.489], [8.334, 3.732, 12.56]]}, "structure_after_r2SCAN": {"cell_angstrom": [10.5, 10.5, 30.0], "elements": "Si O Si O O O O Si Si Si O Si Si O O O O O Si O O O Si Si O O Si O O Si Si O Si O O O O O Si O O Si O O O O O Si Si O O O O Si Si O O O O O O Si Si O O O O Si O Si O O O Hf Hf O Hf Hf O Hf Hf O O O O O O O O O Hf Hf Hf O O O O O O O Hf Hf Hf Hf O O O O Hf O O O Hf O O Hf O O O O O Hf O O O O O Hf O O O O Hf O Hf Hf Hf Hf O O O O O Hf Sr In O O O O O In Sr O O O In In O In O In O", "tags": "1111100100001101100111010101011000010011100001010010110000011100101110112221112112112111112221111212111212121111121222121121221211121111121112211111111111111111111", "positions_angstrom": [[6.52, 6.743, 10.12], [0.51, 1.083, 17.408], [1.732, 4.356, 10.914], [3.47, 1.183, 12.559], [7.235, 0.249, 10.249], [4.228, 0.771, 6.38], [3.615, 0.023, 8.735], [0.532, 6.871, 10.416], [8.544, 1.323, 6.496], [1.654, 8.799, 7.0], [7.317, 7.693, 6.477], [6.32, 3.353, 6.532], [8.944, 3.015, 13.723], [6.712, 3.049, 10.672], [10.498, 6.438, 8.921], [10.0, 7.919, 11.065], [0.566, 5.415, 11.279], [3.289, 8.769, 6.831], [4.272, 9.977, 7.35], [6.994, 8.168, 10.65], [0.031, 2.689, 13.431], [4.032, 5.771, 16.047], [1.027, 1.058, 6.211], [5.596, 3.031, 9.51], [3.034, 5.487, 8.397], [4.294, 2.268, 10.147], [7.544, 6.204, 7.12], [2.02, 7.454, 10.647], [8.376, 9.32, 8.36], [3.03, 9.548, 14.874], [6.8, 4.154, 11.9], [3.107, 3.1, 7.506], [0.102, 6.146, 7.341], [7.594, 2.522, 5.947], [7.888, 10.376, 6.08], [6.92, 8.745, 15.408], [9.104, 5.886, 6.813], [1.35, 9.315, 8.542], [3.109, 1.831, 11.151], [9.838, 10.478, 10.211], [8.796, 0.97, 18.989], [2.081, 4.222, 8.041], [1.308, 1.248, 7.817], [0.946, 4.78, 7.034], [2.177, 1.953, 5.433], [2.106, 3.039, 11.757], [8.712, 1.345, 8.14], [7.11, 9.585, 11.411], [7.343, 9.203, 7.08], [6.665, 4.953, 6.54], [5.59, 3.905, 12.947], [1.139, 9.95, 5.953], [5.93, 9.799, 12.467], [4.032, 5.62, 9.629], [8.544, 0.18, 9.264], [5.803, 9.532, 7.472], [6.145, 2.661, 8.01], [0.892, 7.412, 6.692], [7.179, 6.339, 8.699], [6.845, 5.647, 11.256], [1.433, 3.759, 9.438], [8.126, 7.992, 16.272], [2.012, 0.276, 8.928], [4.918, 3.121, 5.695], [3.198, 5.142, 10.954], [10.025, 1.533, 5.851], [1.982, 0.928, 10.386], [9.946, 9.488, 11.54], [5.174, 4.558, 9.305], [3.613, 2.255, 6.206], [4.878, 6.95, 9.941], [0.608, 9.929, 12.506], [1.837, 9.857, 22.605], [8.843, 8.186, 23.735], [0.104, 5.749, 22.127], [4.612, 9.946, 15.223], [8.849, 2.892, 21.649], [5.522, 2.717, 17.397], [8.852, 4.76, 22.632], [3.891, 5.817, 18.024], [5.276, 8.075, 20.033], [7.093, 6.941, 23.863], [7.928, 6.44, 15.932], [7.229, 1.333, 21.324], [5.341, 1.794, 23.309], [1.95, 9.898, 18.929], [7.155, 9.115, 20.243], [5.009, 7.549, 18.07], [7.445, 3.328, 17.116], [2.34, 5.354, 13.615], [3.584, 0.458, 23.142], [7.085, 0.458, 23.154], [5.34, 8.194, 23.729], [3.563, 9.084, 20.576], [3.593, 3.837, 21.114], [7.804, 8.426, 17.831], [1.785, 1.963, 19.574], [3.595, 9.38, 24.445], [10.337, 3.727, 17.579], [8.843, 1.79, 23.325], [0.217, 0.494, 19.32], [1.829, 2.589, 17.344], [3.524, 0.574, 19.446], [3.603, 5.753, 22.125], [3.616, 6.496, 20.122], [1.842, 1.794, 23.307], [6.988, 6.521, 20.234], [1.832, 7.287, 21.928], [8.658, 4.794, 16.8], [3.578, 1.336, 21.336], [6.529, 0.785, 17.326], [8.059, 1.797, 14.216], [1.857, 2.865, 21.506], [5.354, 4.766, 22.622], [2.312, 4.416, 18.266], [0.082, 0.456, 23.152], [5.334, 7.286, 21.923], [3.593, 6.939, 23.866], [3.272, 8.823, 13.418], [0.089, 9.376, 24.454], [5.442, 1.953, 19.586], [6.95, 0.48, 19.443], [7.082, 9.379, 24.454], [1.803, 7.113, 18.208], [1.852, 4.764, 22.624], [0.094, 6.935, 23.872], [7.143, 3.824, 21.098], [7.108, 5.75, 22.125], [0.074, 3.838, 20.997], [9.546, 8.732, 15.933], [5.139, 4.408, 18.331], [5.342, 9.859, 22.593], [4.174, 4.701, 14.478], [10.301, 8.971, 19.792], [0.572, 5.416, 18.446], [8.595, 7.65, 19.701], [5.359, 2.888, 21.495], [1.839, 8.189, 23.734], [2.028, 0.284, 14.979], [9.071, 6.058, 18.394], [-0.022, 1.291, 21.292], [8.846, 7.283, 21.927], [8.837, 9.853, 22.608], [1.832, 8.106, 20.001], [5.648, 1.462, 13.807], [0.804, 4.56, 14.729], [5.155, 9.935, 18.948], [4.993, 3.133, 15.518], [2.214, 3.306, 15.504], [9.24, 4.123, 14.932], [0.29, 6.414, 20.223], [5.601, 9.331, 16.994], [8.79, 1.107, 16.442], [0.336, 5.916, 16.327], [2.674, 8.423, 15.959], [4.786, 6.5, 13.394], [0.833, 7.944, 16.45], [5.476, 8.355, 13.874], [8.489, 9.594, 12.258], [1.392, 1.141, 13.274], [3.613, 1.639, 17.651], [2.925, 7.024, 12.447], [8.266, 3.873, 12.529]]}, "run_times": ["melt and quench of 2 cells with the learned potential PET-MAD, 64 runs (163 atoms): 2,027 to 4,912 s each on 4 vCPUs (AMD EPYC, Intel Xeon).", "r²SCAN relaxation, 127 runs (163 atoms): 136 to 1,043 s each on 16 vCPUs (AMD EPYC, Intel Xeon).", "HSE06 single point, 4 runs (163 atoms): 420 to 833 s each on 16 vCPUs (AMD EPYC, Intel Xeon)."]}